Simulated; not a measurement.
{"formula": "PbP2O6", "space_group": "P2_1/c", "property": "refractive index and optical absorption", "method": {"name": "r²SCAN with spin–orbit coupling, by independent particles, with the shift that would give HSE06's gap without the coupling, and without excitons, local fields or phonons", "program": "dft", "known_error": "In our tests it missed 15 measured gaps of compounds of Tl, Pb or Bi by 0.4 eV on average, mostly too low, and eight refractive indices were 4% too high."}, "notes": ["Each transition is smeared by 0.1 eV, which limits how well an onset is placed.", "The remaining notes are on the crystal's structure and ground state.", "The gap in r²SCAN is typically 20 to 30% too narrow, by our tests.", "With spin–orbit coupling a gap in r²SCAN is usually too narrow, so it needn't be nearer the real one than the gap without."], "caution": "The crystal's structure or ground state is in some doubt; see the notes after the results.", "values": {"refractive_index_at_long_wavelengths": 1.75, "electronic_permittivity": 3.06, "refractive_index_at_589_nm": 1.78, "birefringence_at_long_wavelengths": 0.007, "birefringence_at_589_nm": 0.008, "abbe_number": 41, "onset_of_direct_absorption_at_1_per_μm_eV": 5.6, "onset_above_band_gap_eV": 0.14, "onset_of_direct_absorption_at_10_per_μm_eV": 5.84, "direct_absorption_at_589_nm_per_μm": 0, "efficiency_of_an_ideal_solar_cell_0.5_μm_thick_by_direct_absorption_percent": 0.0}, "measured": ["Measured on Pb(PO3)2 (amorphous): refractive index 1.772 (at 546.1 nm).", "Measured on Pb(PO3)2 (amorphous): refractive index 1.772 (at 546.06 nm, melt-quenched glass)."], "structure": {"cell": {"a": 7.318, "b": 8.03, "c": 17.418, "beta": 91.26}, "sites": [["Pb", "4e", 0.019, 0.1456, 0.3242], ["Pb", "4e", 0.4748, 0.6208, 0.1033], ["P", "4e", 0.1376, 0.197, 0.5409], ["P", "4e", 0.2356, 0.0169, 0.1417], ["P", "4e", 0.2506, 0.7157, 0.9106], ["P", "4e", 0.3708, 0.5151, 0.3079], ["O", "4e", 0.0729, 0.7493, 0.9592], ["O", "4e", 0.0766, 0.0564, 0.1903], ["O", "4e", 0.1709, 0.058, 0.5971], ["O", "4e", 0.1891, 0.1712, 0.4596], ["O", "4e", 0.2142, 0.6035, 0.8434], ["O", "4e", 0.2502, 0.6573, 0.612], ["O", "4e", 0.2398, 0.1369, 0.0686], ["O", "4e", 0.2916, 0.5988, 0.3833], ["O", "4e", 0.2969, 0.5945, 0.2364], ["O", "4e", 0.3486, 0.168, 0.8181], ["O", "4e", 0.4023, 0.6643, 0.9646], ["O", "4e", 0.4176, 0.0687, 0.1879]], "relaxed_in": "r²SCAN", "starting_structure": "a measured one from the Crystallography Open Database"}, "ground_state": {"method": "r²SCAN", "program": "dft", "energy_above_hull_meV_per_atom": 0, "magnetic_order": "none"}, "notes_on_the_results": {"notes": ["Every transition is moved up by 0.87 eV, which without the coupling would make the least direct gap 5.91 eV, as in HSE06. The coupling narrows r²SCAN's least direct gap by 0.44 eV, to 4.60 eV, which the shift makes 5.47 eV. It narrows r²SCAN's band gap by 0.44 eV, and the same change turns the 5.90 eV in HSE06 into 5.46 eV.", "The polarisations' onsets lie close together: their spread, from where one reaches 1 per μm to where all do, is 0.06 eV.", "Up to 12 eV, the mean ε₂, smoothed by 0.1 eV, has peaks of 3.2 at 6.2 eV, 3.0 at 7.9 eV and 3.0 at 11.6 eV.", "Without the coupling, by the same functional and shift, absorption would reach 1 per μm at 6.24 eV, which is 0.34 eV above its band gap of 5.90 eV; the spread between polarisations would be 0.11 eV; the index at 589 nm would be 1.76; the Abbe number would be 47.0; a film's efficiency would be 0.0%.", "The remaining notes are on the crystal's structure and ground state.", "The ground state's band edges weren't searched for again with spin–orbit coupling, so its gap with that may be too wide."]}, "run_times": {"this_property": ["r²SCAN single point (72 atoms, 12 k-points): 15 s on 16 vCPUs (Intel Xeon).", "HSE06 single point with band energies (72 atoms, 9 k-points, bands at 8 k-points): 86 s on 32 vCPUs (Intel Xeon).", "r²SCAN+SOC single point with band energies (72 atoms, 12 k-points, with a search for the band edges over many further k-points): 2.6 min on 16 vCPUs (Intel Xeon).", "r²SCAN+SOC single point with independent-particle optics (72 atoms, 18 k-points, 144-point k-mesh for the optics, 912 bands): 58 min on 16 vCPUs (Intel Xeon).", "r²SCAN single point with independent-particle optics, 2 runs (72 atoms, 18 k-points, 456 bands): 3.7 min (k·p interpolation between the k-points) and 4.3 min (144-point k-mesh for the optics) on 16 vCPUs (Intel Xeon).", "Together these used 19 vCPU-hours."]}}